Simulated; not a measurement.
{"formula": "MgTi2Pd9", "space_group": "P4/mmm", "property": "optical response and colour of a metal", "method": {"name": "r²SCAN", "program": "dft", "known_error": "In our tests on 21 metals, its reflectance near 633 nm missed the measured one by 4 percentage points in the median, but by 19 to 28 in copper, TiN and AuAl₂, and in an earlier test by 38 in VN."}, "notes": ["The spectrum is that of independent particles, without local fields or spin–orbit coupling. The free electrons' damping isn't calculated, but taken as 0.1 eV. The transitions between bands are smeared by 0.1 eV, and their lifetimes, which would smooth peaks and dips, are left out.", "A reflectance is a flat surface's at normal incidence, and the colour is that of its mirror reflection in daylight. They and ε are means over polarisations. The film is free-standing and has that mean ε, and the sunlight is AM1.5G. The sphere is far smaller than the wavelength, and a value for a range is a mean over photon energy. The dip is the lowest clear local minimum from 390 to 750 nm, and its place is only rough.", "The lowest plasmon is taken as the first energy at which ε₁ rises through zero with an ε₂ under 2, or under 5 if that zero is sharp. The strongest peak of energy loss can lie far higher. Over 8 eV ε₁ often grazes zero, so the plasmon can be many eV wide, and another zero could have counted. Its energy hasn't been tested against measurement."], "values": {"unscreened_plasma_energy_of_free_electrons_eV": 3.55, "least_unscreened_plasma_energy_over_polarisations_eV": 2.64, "polarisation_of_plasmon_and_onset": "across c", "lowest_plasmon_eV": 8.72, "interband_onset_eV": null, "reflectance_percent": {"450 nm": 62, "550 nm": 63, "633 nm": 68, "650 nm": 67}, "permittivity_at_633_nm": {"ε1": -6.3, "ε2": 45}, "dip_in_reflectance": {"wavelength_nm": 510, "reflectance_percent": 59}, "interband_ε2": {"0.5 eV": 34, "0.75 eV": 15, "1 eV": 21, "1.25 eV": 35, "1.5 eV": 46, "2 eV": 42, "3 eV": 23, "5 eV": 5.9}, "plasmonic_quality_−ε1/ε2_at_633_nm": 0.14, "colour_CIELAB": {"L*": 84, "a*": 5, "b*": 2, "C*": 5}, "sunlight_absorbed_by_an_opaque_piece_percent": 38, "daylight_through_a_10_nm_film_percent": 14, "width_of_hyperbolic_range_eV": 0.0, "absorption_of_a_small_sphere_in_water_um2_per_um3": {"400 to 700 nm": 9.3, "700 to 1350 nm": 2.3}, "mean_interband_ε2_from_800_to_2500_nm": 28}, "structure": {"cell": {"a": 3.911, "c": 11.701}, "sites": [["Mg", "1a", 0, 0, 0], ["Ti", "2g", 0, 0, 0.3286], ["Pd", "1c", 0.5, 0.5, 0], ["Pd", "2e", 0, 0.5, 0.5], ["Pd", "2h", 0.5, 0.5, 0.3369], ["Pd", "4i", 0, 0.5, 0.1733]], "relaxed_in": "r²SCAN", "starting_structure": "a calculated one from the Alexandria database"}, "ground_state": {"method": "r²SCAN", "program": "dft", "energy_above_hull_meV_per_atom": 0, "magnetic_order": "none"}, "notes_on_the_results": {"notes": ["The free electrons' plasma energy is 3.55 eV (3.9 across c and 2.6 along c). The plasmon is given for light polarised across c, where the crystal conducts best. That polarisation's ε₁ first rises through zero at 0.69 eV, but with an ε₂ of 12 that is too damped to count as a plasmon. The lowest zero that is sharp, or has little loss, is the plasmon at 8.72 eV.", "Up to 8 eV, the mean ε₂ of the transitions between bands has a local peak of 51 at 1.7 eV. For light polarised across c, the ε₂ of the transitions between bands is already over 1 at 0.3 eV, the lowest energy that is looked at, so no onset is given. A clear window, in which it stays under 1 just above the plasmon, is looked for only where the plasmon lies under 5 eV.", "The absorption of a small sphere of it in water has no strong, clear peak between 0.5 and 5 eV, but rises to 91 μm² per μm³ by 5 eV. The sphere's plasmon needs ε₁ near −3.5 and a small ε₂.", "From 0.33 eV to 0.58 eV, ε₁ is negative for one polarisation and positive for another, and that is the widest of several such stretches. But to count as hyperbolic it has to be larger in size than ε₂ in both, and no such range is 0.05 eV wide. Within that stretch it comes nearest at 0.44 eV, where ε is −58 + 38i across c and 24 + 72i along c."]}, "run_times": {"this_property": ["r²SCAN single point with independent-particle optics (12 atoms, 324 k-points, 162-point k-mesh for the optics, 209 bands, k·p interpolation between the k-points): 3.2 min on 4 vCPUs (AMD EPYC)."]}}